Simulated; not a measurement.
{"series": "Core levels after adsorption of compounds of Ga on β-Si₃N₄(0001) with 6.0 NH₂ and 6.0 NH per nm²", "what_changes": "the ligands", "about": "These values are gathered from the members' own records, and the series may have further members that aren't given here. A pair of members is compared in the methods that have both. The methods disagree on it if two put it in opposite orders, each by more than any stated margin, and it's otherwise too close to tell if one is within that margin. Signs are counted likewise. A percentage is null where the mean size is within the margin. Agreement between methods doesn't show that they're right.", "quantities": [{"quantity": "Ga 2p3/2 binding energy from the clean face's vacuum level, in eV", "methods_and_checks": ["Plane-wave PAW DFT in VASP 6.6.1, as the difference of total energies with and without a core hole, corrected on a surface for the hole's periodic images. Each functional takes the same structure, which r²SCAN+rVV10 in our DFT code relaxed, mostly from a learned potential's proposal. Each element's binding energies are tied to one measured line, so the functionals' agreement on their size shows little, and it's their changes between members that test them. The runs have a frozen core, and on our test molecules r²SCAN's 2p shifts of Al, Si, P and S were on average 6 to 7% larger than all-electron PySCF's, by up to 0.6 eV, and some metals' were off by as large a share or more. A small shift whose initial- and final-state parts nearly cancel can be off by a larger one. A member with unlike atoms of an element gives the sort that its note names. Unless the quantity names an element, that atom can be of another element from one member to the next, as the one that binds comes first. Outside metals each face has its own zero, its vacuum level, so a change of binding energy between faces includes that of their potentials, and spectra wouldn't show it as it stands. Members can differ in their site and coverage, and their own records have the known errors."], "members": [{"member": "GaCl3", "note": "2p3/2 of Ga in GaCl3, bonded to 3 Cl, and to N of the surface; its sort is unchecked against measurements", "r²SCAN": 1122.46, "HSE06": 1122.52, "PBEsol": 1122.22}, {"member": "GaMe3", "note": "2p3/2 of Ga in GaMe3, bonded to 3 C, and to N of the surface; its sort is unchecked against measurements", "r²SCAN": 1120.03, "HSE06": 1120.03, "PBEsol": 1119.92}, {"member": "GaEt3", "note": "2p3/2 of Ga in GaEt3, bonded to 3 C, and to N of the surface; its sort is unchecked against measurements", "r²SCAN": 1119.83, "HSE06": 1119.81, "PBEsol": 1119.71}], "agreement": {"margin": 0.1, "all methods": {"on_each_member's_sign": {"agree": 3, "disagree": 0}, "on_each_pair's_order": {"agree": 3, "disagree": 0}}, "HSE06 against r²SCAN": {"on_each_member's_sign": {"agree": 3, "disagree": 0}, "on_each_pair's_order": {"agree": 3, "disagree": 0}, "mean_difference": 0.0133, "mean_absolute_difference_as_percent_of_the_mean_size": 0.0, "mean_absolute_difference_in_changes_between_members_as_percent_of_their_mean_size": 3.0}, "PBEsol against r²SCAN": {"on_each_member's_sign": {"agree": 3, "disagree": 0}, "on_each_pair's_order": {"agree": 3, "disagree": 0}, "mean_difference": -0.157, "mean_absolute_difference_as_percent_of_the_mean_size": 0.0, "mean_absolute_difference_in_changes_between_members_as_percent_of_their_mean_size": 4.9}}}, {"quantity": "shift from the substrate's own line, of a surface atom that the species has changed, in eV", "methods_and_checks": ["Plane-wave PAW DFT in VASP 6.6.1, as the difference of total energies with and without a core hole, corrected on a surface for the hole's periodic images. Each functional takes the same structure, which r²SCAN+rVV10 in our DFT code relaxed, mostly from a learned potential's proposal. Each element's binding energies are tied to one measured line, so the functionals' agreement on their size shows little, and it's their changes between members that test them. The runs have a frozen core, and on our test molecules r²SCAN's 2p shifts of Al, Si, P and S were on average 6 to 7% larger than all-electron PySCF's, by up to 0.6 eV, and some metals' were off by as large a share or more. A small shift whose initial- and final-state parts nearly cancel can be off by a larger one. A member with unlike atoms of an element gives the sort that its note names. Unless the quantity names an element, that atom can be of another element from one member to the next, as the one that binds comes first. Outside metals each face has its own zero, its vacuum level, so a change of binding energy between faces includes that of their potentials, and spectra wouldn't show it as it stands. Members can differ in their site and coverage, and their own records have the known errors."], "members": [{"member": "GaCl3", "note": "1s of surface N bonded to 2 H and Si, and to Ga of the species; its sort is unchecked against measurements", "r²SCAN": 2.63, "HSE06": 2.68, "PBEsol": 2.46}, {"member": "GaMe3", "note": "1s of surface N bonded to 2 H and Si, and to Ga of the species; its sort is unchecked against measurements", "r²SCAN": 2.12, "HSE06": 2.13, "PBEsol": 1.96}, {"member": "GaEt3", "note": "1s of surface N bonded to 2 H and Si, and to Ga of the species; its sort is unchecked against measurements", "r²SCAN": 2.07, "HSE06": 2.08, "PBEsol": 1.9}], "agreement": {"margin": 0.1, "all methods": {"on_each_member's_sign": {"agree": 3, "disagree": 0}, "on_each_pair's_order": {"agree": 2, "disagree": 0, "too_close_to_tell": 1}}, "HSE06 against r²SCAN": {"on_each_member's_sign": {"agree": 3, "disagree": 0}, "on_each_pair's_order": {"agree": 2, "disagree": 0, "too_close_to_tell": 1}, "mean_difference": 0.0233, "mean_absolute_difference_as_percent_of_the_mean_size": 1.0, "mean_absolute_difference_in_changes_between_members_as_percent_of_their_mean_size": 7.1}, "PBEsol against r²SCAN": {"on_each_member's_sign": {"agree": 3, "disagree": 0}, "on_each_pair's_order": {"agree": 2, "disagree": 0, "too_close_to_tell": 1}, "mean_difference": -0.167, "mean_absolute_difference_as_percent_of_the_mean_size": 7.3, "mean_absolute_difference_in_changes_between_members_as_percent_of_their_mean_size": 1.8}}}, {"quantity": "shift of the named atom's line from the free molecule's, in eV", "methods_and_checks": ["Plane-wave PAW DFT in VASP 6.6.1, as the difference of total energies with and without a core hole, corrected on a surface for the hole's periodic images. Each functional takes the same structure, which r²SCAN+rVV10 in our DFT code relaxed, mostly from a learned potential's proposal. Each element's binding energies are tied to one measured line, so the functionals' agreement on their size shows little, and it's their changes between members that test them. The runs have a frozen core, and on our test molecules r²SCAN's 2p shifts of Al, Si, P and S were on average 6 to 7% larger than all-electron PySCF's, by up to 0.6 eV, and some metals' were off by as large a share or more. A small shift whose initial- and final-state parts nearly cancel can be off by a larger one. A member with unlike atoms of an element gives the sort that its note names. Unless the quantity names an element, that atom can be of another element from one member to the next, as the one that binds comes first. Outside metals each face has its own zero, its vacuum level, so a change of binding energy between faces includes that of their potentials, and spectra wouldn't show it as it stands. Members can differ in their site and coverage, and their own records have the known errors."], "members": [{"member": "GaMe3", "note": "2p3/2 of Ga in GaMe3, bonded to 3 C, and to N of the surface; counted from free GaMe3's Ga bonded to 3 C; its sort is unchecked against measurements", "r²SCAN": -3.12, "HSE06": -3.13, "PBEsol": -3.15}, {"member": "GaEt3", "note": "2p3/2 of Ga in GaEt3, bonded to 3 C, and to N of the surface; counted from free GaEt3's Ga bonded to 3 C; its sort is unchecked against measurements", "r²SCAN": -2.93, "HSE06": -2.96, "PBEsol": -2.95}], "agreement": {"margin": 0.1, "all methods": {"on_each_member's_sign": {"agree": 2, "disagree": 0}, "on_each_pair's_order": {"agree": 1, "disagree": 0}}, "HSE06 against r²SCAN": {"on_each_member's_sign": {"agree": 2, "disagree": 0}, "on_each_pair's_order": {"agree": 1, "disagree": 0}, "mean_difference": -0.02, "mean_absolute_difference_as_percent_of_the_mean_size": 0.7, "mean_absolute_difference_in_changes_between_members_as_percent_of_their_mean_size": 10.5}, "PBEsol against r²SCAN": {"on_each_member's_sign": {"agree": 2, "disagree": 0}, "on_each_pair's_order": {"agree": 1, "disagree": 0}, "mean_difference": -0.025, "mean_absolute_difference_as_percent_of_the_mean_size": 0.8, "mean_absolute_difference_in_changes_between_members_as_percent_of_their_mean_size": 5.3}}}, {"quantity": "C 1s binding energy from the clean face's vacuum level, in eV", "methods_and_checks": ["Plane-wave PAW DFT in VASP 6.6.1, as the difference of total energies with and without a core hole, corrected on a surface for the hole's periodic images. Each functional takes the same structure, which r²SCAN+rVV10 in our DFT code relaxed, mostly from a learned potential's proposal. Each element's binding energies are tied to one measured line, so the functionals' agreement on their size shows little, and it's their changes between members that test them. The runs have a frozen core, and on our test molecules r²SCAN's 2p shifts of Al, Si, P and S were on average 6 to 7% larger than all-electron PySCF's, by up to 0.6 eV, and some metals' were off by as large a share or more. A small shift whose initial- and final-state parts nearly cancel can be off by a larger one. A member with unlike atoms of an element gives the sort that its note names. Unless the quantity names an element, that atom can be of another element from one member to the next, as the one that binds comes first. Outside metals each face has its own zero, its vacuum level, so a change of binding energy between faces includes that of their potentials, and spectra wouldn't show it as it stands. Members can differ in their site and coverage, and their own records have the known errors."], "members": [{"member": "GaMe3", "note": "1s of C in GaMe3, bonded to 3 H and Ga; its sort is unchecked against measurements", "r²SCAN": 287.19, "HSE06": 287.2, "PBEsol": 287.27}, {"member": "GaEt3", "note": "1s of C in GaEt3, bonded to 2 H, C and Ga; its sort is unchecked against measurements", "r²SCAN": 287.3, "HSE06": 287.31, "PBEsol": 287.41}], "agreement": {"margin": 0.1, "all methods": {"on_each_member's_sign": {"agree": 2, "disagree": 0}, "on_each_pair's_order": {"agree": 1, "disagree": 0}}, "HSE06 against r²SCAN": {"on_each_member's_sign": {"agree": 2, "disagree": 0}, "on_each_pair's_order": {"agree": 1, "disagree": 0}, "mean_difference": 0.01, "mean_absolute_difference_as_percent_of_the_mean_size": 0.0, "mean_absolute_difference_in_changes_between_members_as_percent_of_their_mean_size": 0.0}, "PBEsol against r²SCAN": {"on_each_member's_sign": {"agree": 2, "disagree": 0}, "on_each_pair's_order": {"agree": 1, "disagree": 0}, "mean_difference": 0.095, "mean_absolute_difference_as_percent_of_the_mean_size": 0.0, "mean_absolute_difference_in_changes_between_members_as_percent_of_their_mean_size": 27.3}}}]}